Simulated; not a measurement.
{"formula": "HfRhPdAu", "space_group": "Pmmm", "property": "relaxed structure and formation energy", "method": {"name": "r²SCAN", "program": "our DFT code", "known_error": "On alloys and other crystals with few anions or none in our tests, it missed measured formation enthalpies by 0.05 eV per atom and volumes by 1.5% on average. Its competing phases and elements may have used any of our builds. Put on one zero, their energies agreed within 0.13 meV per atom in nine of ten, but about one magnetic run in fifty ended in another state."}, "notes": ["A learned potential took the relaxation's first steps, and DFT finished it. No distortion of lower symmetry was looked for, except any that an order of spins or orbitals brings, so the crystal may be unstable against one.", "The values with spin–orbit coupling rest on a further run, with no atom moved. All the others leave it out. In our tests on six compounds, our DFT code and VASP differed by 0.01 eV per atom on average in the coupling's effect on the formation energy.", "The hull is built from a list of measured and predicted phases of these elements, in the same method. Most of those were relaxed by a learned potential and then loosely by DFT, which in a few left the potential's cell as it was.", "In our tests the cohesive energies of 22 transition metals missed by 0.4 eV per atom on average, and a compound carries its elements' errors in proportion.", "The states at the Fermi level are averaged over about 0.1 eV.", "The formation energy is relative to hcp Hf, fcc Rh, fcc Pd (ferromagnetic in r²SCAN, unlike the real metal; the moments lower that metal by about 10 meV per Pd atom) and fcc Au.", "Our list of phases has no other structure of this formula, so none was compared."], "values": {"formation_energy_eV_per_atom": -0.785, "energy_above_hull_meV_per_atom": 0, "cohesive_energy_eV_per_atom": 5.62, "band_gap_eV": 0.0, "states_at_fermi_level_per_eV_per_atom": 0.13, "unenhanced_sommerfeld_coefficient_mJ_per_K2_per_mol_of_atoms": 0.3, "density_g_per_cm3": 15.1, "volume_Å3_per_atom": 16.08, "magnetic_order": "none", "formation_energy_with_spin_orbit_eV_per_atom": -0.804, "band_gap_with_spin_orbit_eV": 0.0, "states_at_fermi_level_with_spin_orbit_per_eV_per_atom": 0.1, "dimensions_of_bonding": 3, "is_polar": false, "nearest_neighbours_Å": {"Hf–Rh": 2.77, "Pd–Au": 2.77}, "neighbours": {"Hf": "4 Rh at 2.77 Å, 4 Pd at 2.84 Å and 4 Au at 2.90 Å [cuboctahedron]", "Rh": "4 Hf at 2.77 Å, 4 Au at 2.84 Å and 4 Pd at 2.90 Å [cuboctahedron]", "Pd": "4 Au at 2.77 Å, 4 Hf at 2.84 Å and 4 Rh at 2.90 Å [cuboctahedron]", "Au": "4 Pd at 2.77 Å, 4 Rh at 2.84 Å and 4 Hf at 2.90 Å [cuboctahedron]"}, "shortest_distances_of_other_pairs_Å": {"Hf–Hf": 3.82, "Rh–Rh": 3.82, "Pd–Pd": 3.82, "Au–Au": 3.82}, "lowest_mixture_of_other_formulas": [{"formula": "HfRh2Au", "space_group": "P4/mmm", "share_of_atoms": 0.5, "formation_energy_eV_per_atom": -0.753, "structure_is_from": "Alexandria"}, {"formula": "HfPd3", "space_group": "P6_3/mmc", "share_of_atoms": 0.25, "formation_energy_eV_per_atom": -0.881, "structure_is_from": "the Materials Project"}, {"formula": "HfPdAu2", "space_group": "Pmmn", "share_of_atoms": 0.25, "formation_energy_eV_per_atom": -0.648, "structure_is_from": "OQMD"}], "energy_above_that_mixture_meV_per_atom": -26}, "structure": {"cell": {"a": 3.82, "b": 4.001, "c": 4.207}, "sites": [["Hf", "1a", 0, 0, 0], ["Rh", "1f", 0.5, 0.5, 0], ["Pd", "1d", 0.5, 0, 0.5], ["Au", "1g", 0, 0.5, 0.5]], "relaxed_in": "r²SCAN", "before_relaxation": {"source": "a calculated one from the Alexandria database", "space_group": "Pmmm", "cell": {"a": 3.845, "b": 4.026, "c": 4.251}, "sites": [["Hf", "1a", 0, 0, 0], ["Rh", "1f", 0.5, 0.5, 0], ["Pd", "1d", 0.5, 0, 0.5], ["Au", "1g", 0, 0.5, 0.5]]}}, "notes_on_the_results": {"notes": ["No lower state came from starting with parallel spins.", "Its electrons could fill whole bands, but these overlap the next by at least 1.47 eV."]}, "run_times": {"relaxation_and_ground_state": ["The learned potential PET-MAD, first guess at the structure, which DFT may not use (4 atoms): 11 s on 4 vCPUs (Intel Xeon).", "Our DFT code, r²SCAN single point, 4 runs (4 atoms): from 7 s (490 k-points, light settings) to 10 s (490 k-points, spin-polarised, light settings) on 4 vCPUs (AMD EPYC), summing to 37 s.", "Our DFT code, r²SCAN relaxation (4 atoms, 588 k-points, 5 steps): 16 s on 4 vCPUs (AMD EPYC).", "Our DFT code, r²SCAN relaxation (4 atoms, 3,168 k-points, 4 steps): 20 s on 16 vCPUs (AMD EPYC).", "Our DFT code, r²SCAN single point with band energies (4 atoms, 686 k-points, bands at 530 k-points): 17 s on 4 vCPUs (AMD EPYC).", "Our DFT code, r²SCAN single point with density of states (4 atoms, 2,304 k-points): 23 s on 4 vCPUs (AMD EPYC).", "Our DFT code, r²SCAN+SOC single point with density of states (4 atoms, 2,304 k-points): 26 s on 16 vCPUs (AMD EPYC).", "Together these used 19 vCPU-minutes."]}}